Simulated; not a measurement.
{"formula": "BaZnOS", "space_group": "Cmcm", "property": "relaxed structure and ground state", "method": {"name": "PBEsol", "program": "VASP 6.6.1", "in_general": "The crystal is relaxed with density functional theory in VASP, a plane-wave PAW code, using PBEsol, a GGA functional, with spin. DFT starts from a learned potential's guess (PET-MAD or PET-OMat) where that lies near the starting structure, and from the starting structure too where the guess goes far. A few collinear magnetic orders are tried wherever a moment survives, and the relaxation keeps the starting symmetry unless such an order lowers it. All this is at 0 K, for perfectly ordered crystals, without zero-point energy, spin–orbit coupling, a Hubbard U or long-range dispersion forces. VASP gives the energies, forces and stresses, and our own optimiser moves the atoms and the cell, with the stress corrected for the finite cutoff."}, "structure": {"cell": {"a": 3.908, "b": 12.77, "c": 6.049}, "sites": [["Ba", "4c", 0, 0.3937, 0.25], ["Zn", "4c", 0, 0.0997, 0.25], ["O", "4a", 0, 0, 0], ["S", "4c", 0, 0.6952, 0.25]], "relaxed_in": "PBEsol", "starting_structure": "a measured one from the Crystallography Open Database", "before_relaxation": {"space_group": "Cmcm", "cell": {"a": 3.962, "b": 12.854, "c": 6.117}, "sites": [["Ba", "4c", 0, 0.3921, 0.25], ["Zn", "4c", 0, 0.0978, 0.25], ["O", "4a", 0, 0, 0], ["S", "4c", 0, 0.6939, 0.25]]}}, "values": {"volume_Å3_per_atom": 18.87, "density_g_per_cm3": 5.52, "formation_energy_eV_per_atom": -1.866, "band_gap_eV": 2.15, "least_direct_gap_eV": 2.38, "magnetic_order": "none"}, "measured": ["Measured at 240 K: a = 3.962 Å, b = 12.854 Å and c = 6.117 Å (Broadley et al., Inorganic Chemistry, 2005; COD 4310117). The relaxed volume is 3.1% smaller. In the measured cell, the relaxed fractional coordinates put every atom within 0.03 Å of its measured place."], "notes_on_the_results": {"notes": ["Relaxed BaZnOS: space group Cmcm, 8 atoms in the primitive cell, 18.87 Å³ per atom, 5.52 g/cm³", "Neighbours: Ba has 4 O at 2.82 Å and 4 S (2 at 3.20 and 2 at 3.23 Å) [1 more S at 3.85 Å]. Zn has 2 O at 1.98 Å (100° apart) and 2 S at 2.30 Å [ZnO₂S₂ tetrahedron, angles 100 to 116°]. O has 2 Zn at 1.98 Å (180° apart) and 4 Ba at 2.82 Å. S has 2 Zn at 2.30 Å (116° apart) and 4 Ba (2 at 3.20 and 2 at 3.23 Å). The shortest Ba–Zn distance is 3.28 Å, Ba–Ba 3.91 Å and Zn–Zn 3.91 Å.", "Formation energy: −1.866 eV per atom, from bcc Ba (space group Im-3m), hcp Zn (space group P6_3/mmc), O₂ molecules and orthorhombic S₈ (space group Fddd).", "Magnetism: no moments survive from a start with parallel spins.", "Band gap (PBEsol): 2.15 eV, indirect, from Γ to the zone-boundary point k = (0, 1, 0). The least direct gap is 2.38 eV, at Γ. Here k is in the reciprocal axes of the conventional cell."]}, "run_times": {"this_calculation": ["VASP, PBEsol single point, 2 runs (8 atoms): 32 s (45 k-points, spin-polarised, light settings) and 35 s (144 k-points) on 16 vCPUs (AMD EPYC).", "The learned potential PET-OMat, finite-difference Hessian to precondition DFT's relaxation (8 atoms): 9 s on 4 vCPUs (AMD EPYC).", "VASP, PBEsol relaxation (8 atoms, 45 k-points, 3 steps): 46 s on 16 vCPUs (AMD EPYC).", "VASP, PBEsol single point with band energies (8 atoms, 60 k-points, bands at 91 k-points): 62 s on 16 vCPUs (AMD EPYC).", "Together these used 47 vCPU-minutes."]}}